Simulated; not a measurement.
{"formula": "HfO2", "crystal": "monoclinic HfO2", "space_group": "P2_1/c", "property": "how much a point defect lowers the lattice thermal conductivity", "of": {"defect": "Al on Hf's site", "site": "4e (0.2237, 0.0417, 0.2922)", "charge": 1, "unpaired_electrons": 0, "guest's_distance_from_that_site_in_r²SCAN_Å": 0.46, "masses_amu": {"Al": 27.0, "Hf": 178.5}, "1e20_per_cm3_as_percent_of_the_atoms": 0.11}, "series": ["Defects on Hf's site in monoclinic HfO2, at a charge of +1, as scatterers of heat", "Al on Hf's site in monoclinic HfO2, at each charge, as a scatterer of heat", "Al on Hf's site in different crystals, at a charge of +1, as a scatterer of heat"], "method": {"programs": "VASP 6.6.1 for the forces, phono3py 4.13 for three-phonon scattering and the Boltzmann equation, FourPhonon 1.3 for four-phonon scattering, and our own scripts for the sum over the three lowest branches, isotope scattering (by Tamura's formula), relaxations, force constants and T-matrix", "steps": ["The defect's spin and starting structure were taken from a separate search of ours in VASP, among several structures.", "It was relaxed in r²SCAN in supercells of 72 and 144 sites, and from r²SCAN's structure in HSE06 and in PBEsol in 72, each at that method's own lattice constants, in a uniform background charge. Its distances and stretching constants are given for the large supercell in r²SCAN, and for the small one in the other two.", "In each of those, force constants were calculated for the guest and its first neighbours, and for any far-moved or spin-bearing atoms and their neighbours, by moves of ±0.02 Å, with symmetry used for equivalent atoms. In r²SCAN's small supercell that was done for the nearest 17 atoms, out to about the second neighbours, and every method takes the outer ones' part from there. HSE06 and PBEsol take the change from the small supercell to the large one from r²SCAN. Further out, to about 9 Å, the change in the force constants comes from the defect's strain and the pure crystal's third-order constants.", "Each phonon's rate of scattering is the T-matrix's, which holds to all orders for one defect in an endless crystal (after Mingo and others, 2010). It's averaged over the defect's orientations, multiplied by the concentration, and added to the phonon's other rates. A rate that is given for a frequency is a weighted mean over the phonons within about 12% of it, each scaled to it as the fourth power (or within about 20% and as the square, for the pure crystal's). So near a sharp resonance it can be far from the rate at that very frequency. Mass and bonds interfere, so their separate parts don't add up to the whole. A resonance here is a frequency at which one scattering channel's phase shift rises through an odd multiple of π/2, where that channel scatters as strongly as it can. It may be sharp or very broad, and is counted only if the shift goes on by at least 0.1π before it falls back. The shifts are found with the crystal's spectrum smoothed over about 0.2% of its highest frequency, so a resonance that needs a sharper feature of that spectrum, such as a flat band's edge, isn't counted. In 200 tests on coarser grids of frequencies and wavevectors, 96% gave the same result within 3%. In the others the lowest resonance moved by up to 60%, or was found on only one grid.", "The pure crystal was relaxed in each method, at 0 K and with no thermal expansion. HSE06's was relaxed in r²SCAN with the hybrid's change in the forces and stress added, as found in a supercell of 72 atoms.", "Its harmonic force constants come from moving each atom by ±0.02 Å, in r²SCAN in a supercell of 144 atoms. HSE06's and PBEsol's are those, plus the method's own difference from r²SCAN in 72 atoms. Each supercell has one k-point, away from Γ, and a cutoff of 420 eV. The dipoles' long-range part has VASP's Born charges in PBEsol, and the electronic permittivity in r²SCAN from our DFT code. It's multiplied by 1.03 in HSE06 and 0.92 in PBEsol, as fitted to their distant force constants.", "Its third- and fourth-order constants were fitted to the forces in small, randomly shaken supercells, in r²SCAN and in PBEsol. HSE06 has no fit of its own. It takes r²SCAN's, with the third order multiplied by 1.02, the ratio of the two methods' cubic forces in one shaken supercell.", "The conductivity is the lattice's alone, with three-phonon, four-phonon and natural isotope scattering, and is a mean over directions unless one is named. Relaxation times were summed over a mesh of 2,197 wavevectors, except in the three lowest branches, which our own script summed over 6,000 distinct ones that crowd towards Γ. There the three- and four-phonon rates are interpolated, with the three-phonon ones near Γ calculated on meshes two and four times as fine. For longer waves than were calculated, both are taken to fall as the square of the frequency. What the full solution of the Boltzmann equation adds to the relaxation times' result was taken from a mesh of 125 wavevectors, and the tunnelling between branches was added."], "known_error": "This method missed our pass mark against measurements at 300 K. For 11 impurities that give few free carriers, r²SCAN's added thermal resistivity is typically off by a factor of 1.6, either way, where the mark was 1.5. The worst three are off by 2.5 to 3, and the conductivity itself typically by 22%. Of 21 pairs of their samples that differ clearly, 15 are in the right order. A twelfth impurity gave no result. No oxide is in that check. It's much worse for dopants that give free carriers. For five in Si, 3C-SiC and GaN, the measured added resistivity is typically four times r²SCAN's, and can be far more, probably because the carriers' own scattering is left out. So these values aren't those of a crystal with that many free carriers. The change in the force constants is cut off beyond the nearest atoms, in every method alike. Against r²SCAN's own forces for a frozen sound wave, on ten dopants, that put the bonds' part of the scattering off by about 10% in the middle of the acoustic band, and by a typical factor of 1.5 (2.7 at worst) at the lowest frequencies tested, either way. Against published calculations of 12 defects, r²SCAN's added resistivity is within 40% for nine. For three shallow dopants it's about two to four times smaller than theirs, which we haven't explained."}, "results": {"r²SCAN": {"mean_conductivity_at_300_K_without_free_carriers_W_per_m_K": {"pure": 13.1, "1e17 per cm³": 13.1, "1e18 per cm³": 13.0, "1e19 per cm³": 12.4, "1e20 per cm³": 9.32, "1e21 per cm³": 4.45}, "defects_per_cm3_that_lower_it_by": {"a tenth": 2.2e+19, "half": 3.5e+20}, "with_1e20_defects_per_cm3": {"fall_at_300_K_percent": 29, "added_thermal_resistivity_at_300_K_m_K_per_kW": 31, "conductivity_at_300_K_with_part_of_the_scattering_W_per_m_K": {"the change of mass alone": 12.3, "the change of the bonds alone": 9.41}, "other_conductivities_W_per_m_K": {"along a, at 300 K": {"pure": 13.1, "with_defects": 9.25}, "along b, at 300 K": {"pure": 14.9, "with_defects": 10.4}, "across a and b, at 300 K": {"pure": 11.2, "with_defects": 8.27}, "at 200 K": {"pure": 21.7, "with_defects": 12.9}, "at 400 K": {"pure": 9.51, "with_defects": 7.41}, "at 600 K": {"pure": 6.32, "with_defects": 5.38}, "with boundaries that limit free paths to 20 nm, at 300 K": {"pure": 5.41, "with_defects": 4.4}, "with boundaries that limit free paths to 100 nm, at 300 K": {"pure": 8.42, "with_defects": 6.12}, "with boundaries that limit free paths to 1000 nm, at 300 K": {"pure": 11.4, "with_defects": 7.89}}, "below_which_half_of_the_heat_is_carried_by_relaxation_times_at_300_K": {"frequency_THz": {"pure": 2.3}, "free_path_nm": {"pure": 41}}, "mean_scattering_rates_of_phonons_at_300_K_per_ns": {"1.5 THz": {"by_the_defects": 26, "by_their_mass_alone": 0.73, "by_their_bonds_alone": 160, "in_the_pure_crystal": 40}, "2 THz": {"by_the_defects": 100, "by_their_mass_alone": 2.2, "by_their_bonds_alone": 31, "in_the_pure_crystal": 61}, "3 THz": {"by_the_defects": 67, "by_their_mass_alone": 13, "by_their_bonds_alone": 67, "in_the_pure_crystal": 120}, "4 THz": {"by_the_defects": 95, "by_their_mass_alone": 37, "by_their_bonds_alone": 83, "in_the_pure_crystal": 180}, "6 THz": {"by_the_defects": 110, "by_their_mass_alone": 51, "by_their_bonds_alone": 110, "in_the_pure_crystal": 330}, "8 THz": {"by_the_defects": 130, "by_their_mass_alone": 19, "by_their_bonds_alone": 120, "in_the_pure_crystal": 670}}}, "lowest_resonance": {"frequency_THz": 2.0}, "the_guest's_neighbours": [{"to": "1 O", "distance_Å": 1.79, "stretching_constant_eV_per_Å2": 10.4}, {"to": "1 O", "distance_Å": 1.84, "stretching_constant_eV_per_Å2": 7.4}, {"to": "1 O", "distance_Å": 1.88, "stretching_constant_eV_per_Å2": 7.3}, {"to": "1 O", "distance_Å": 1.92, "stretching_constant_eV_per_Å2": 3.1}, {"to": "1 O", "distance_Å": 1.99, "stretching_constant_eV_per_Å2": 0.0}, {"to": "1 O", "distance_Å": 2.42, "stretching_constant_eV_per_Å2": -3.7}, {"to": "1 O", "distance_Å": 2.73, "stretching_constant_eV_per_Å2": 0.6}], "Hf's_neighbours_in_the_pure_crystal": [{"to": "1 O", "distance_Å": 2.03, "stretching_constant_eV_per_Å2": 7.6}, {"to": "1 O", "distance_Å": 2.04, "stretching_constant_eV_per_Å2": 6.7}, {"to": "2 O", "distance_Å": 2.13, "stretching_constant_eV_per_Å2": 4.0}, {"to": "1 O", "distance_Å": 2.15, "stretching_constant_eV_per_Å2": 3.6}, {"to": "1 O", "distance_Å": 2.22, "stretching_constant_eV_per_Å2": 0.2}, {"to": "1 O", "distance_Å": 2.24, "stretching_constant_eV_per_Å2": 1.1}], "principal_stiffnesses_against_moving_that_atom_alone_eV_per_Å2": {"Al": [11.7, 21.3, 24.6], "Hf in the pure crystal": [23.6, 24.7, 25.1]}}, "HSE06": {"mean_conductivity_at_300_K_without_free_carriers_W_per_m_K": {"pure": 13.0, "1e17 per cm³": 13.0, "1e18 per cm³": 13.0, "1e19 per cm³": 12.4, "1e20 per cm³": 9.29, "1e21 per cm³": 4.43}, "defects_per_cm3_that_lower_it_by": {"a tenth": 2.1e+19, "half": 3.5e+20}, "with_1e20_defects_per_cm3": {"fall_at_300_K_percent": 29, "added_thermal_resistivity_at_300_K_m_K_per_kW": 31, "conductivity_at_300_K_with_part_of_the_scattering_W_per_m_K": {"the change of mass alone": 12.2, "the change of the bonds alone": 9.41}, "other_conductivities_W_per_m_K": {"along a, at 300 K": {"pure": 13.2, "with_defects": 9.31}, "along b, at 300 K": {"pure": 14.6, "with_defects": 10.2}, "across a and b, at 300 K": {"pure": 11.4, "with_defects": 8.37}, "at 200 K": {"pure": 21.7, "with_defects": 12.9}, "at 400 K": {"pure": 9.49, "with_defects": 7.39}, "at 600 K": {"pure": 6.31, "with_defects": 5.38}, "with boundaries that limit free paths to 20 nm, at 300 K": {"pure": 5.4, "with_defects": 4.4}, "with boundaries that limit free paths to 100 nm, at 300 K": {"pure": 8.4, "with_defects": 6.12}, "with boundaries that limit free paths to 1000 nm, at 300 K": {"pure": 11.3, "with_defects": 7.87}}, "below_which_half_of_the_heat_is_carried_by_relaxation_times_at_300_K": {"frequency_THz": {"pure": 2.3}, "free_path_nm": {"pure": 41}}, "mean_scattering_rates_of_phonons_at_300_K_per_ns": {"1.5 THz": {"by_the_defects": 29, "by_their_mass_alone": 0.71, "by_their_bonds_alone": 150, "in_the_pure_crystal": 40}, "2 THz": {"by_the_defects": 100, "by_their_mass_alone": 2.2, "by_their_bonds_alone": 28, "in_the_pure_crystal": 61}, "3 THz": {"by_the_defects": 66, "by_their_mass_alone": 13, "by_their_bonds_alone": 69, "in_the_pure_crystal": 120}, "4 THz": {"by_the_defects": 95, "by_their_mass_alone": 37, "by_their_bonds_alone": 82, "in_the_pure_crystal": 190}, "6 THz": {"by_the_defects": 110, "by_their_mass_alone": 51, "by_their_bonds_alone": 110, "in_the_pure_crystal": 330}, "8 THz": {"by_the_defects": 130, "by_their_mass_alone": 20, "by_their_bonds_alone": 120, "in_the_pure_crystal": 670}}}, "lowest_resonance": {"frequency_THz": 2.0}, "the_guest's_neighbours": [{"to": "1 O", "distance_Å": 1.79, "stretching_constant_eV_per_Å2": 10.4}, {"to": "1 O", "distance_Å": 1.85, "stretching_constant_eV_per_Å2": 6.5}, {"to": "1 O", "distance_Å": 1.88, "stretching_constant_eV_per_Å2": 6.8}, {"to": "1 O", "distance_Å": 1.91, "stretching_constant_eV_per_Å2": 3.1}, {"to": "1 O", "stretching_constant_eV_per_Å2": 0.0}, {"to": "1 O", "distance_Å": 2.45, "stretching_constant_eV_per_Å2": -3.6}, {"to": "1 O", "distance_Å": 2.73, "stretching_constant_eV_per_Å2": 0.3}], "Hf's_neighbours_in_the_pure_crystal": [{"to": "1 O", "distance_Å": 2.03, "stretching_constant_eV_per_Å2": 7.2}, {"to": "1 O", "distance_Å": 2.04, "stretching_constant_eV_per_Å2": 6.5}, {"to": "2 O", "distance_Å": 2.12, "stretching_constant_eV_per_Å2": 4.0}, {"to": "1 O", "distance_Å": 2.15, "stretching_constant_eV_per_Å2": 3.6}, {"to": "1 O", "distance_Å": 2.22, "stretching_constant_eV_per_Å2": -0.2}, {"to": "1 O", "distance_Å": 2.23, "stretching_constant_eV_per_Å2": 1.0}], "principal_stiffnesses_against_moving_that_atom_alone_eV_per_Å2": {"Al": [11.4, 21.0, 24.3], "Hf in the pure crystal": [24.0, 25.2, 25.5]}}, "PBEsol": {"mean_conductivity_at_300_K_without_free_carriers_W_per_m_K": {"pure": 13.2, "1e17 per cm³": 13.2, "1e18 per cm³": 13.1, "1e19 per cm³": 12.5, "1e20 per cm³": 9.29, "1e21 per cm³": 4.4}, "defects_per_cm3_that_lower_it_by": {"a tenth": 2e+19, "half": 3.3e+20}, "with_1e20_defects_per_cm3": {"fall_at_300_K_percent": 30, "added_thermal_resistivity_at_300_K_m_K_per_kW": 32, "conductivity_at_300_K_with_part_of_the_scattering_W_per_m_K": {"the change of mass alone": 12.4, "the change of the bonds alone": 9.42}, "other_conductivities_W_per_m_K": {"along a, at 300 K": {"pure": 13.0, "with_defects": 9.1}, "along b, at 300 K": {"pure": 15.4, "with_defects": 10.6}, "across a and b, at 300 K": {"pure": 11.3, "with_defects": 8.14}, "at 200 K": {"pure": 22.2, "with_defects": 12.9}, "at 400 K": {"pure": 9.56, "with_defects": 7.36}, "at 600 K": {"pure": 6.33, "with_defects": 5.35}, "with boundaries that limit free paths to 20 nm, at 300 K": {"pure": 5.37, "with_defects": 4.34}, "with boundaries that limit free paths to 100 nm, at 300 K": {"pure": 8.44, "with_defects": 6.07}, "with boundaries that limit free paths to 1000 nm, at 300 K": {"pure": 11.4, "with_defects": 7.81}}, "below_which_half_of_the_heat_is_carried_by_relaxation_times_at_300_K": {"frequency_THz": {"pure": 2.3}, "free_path_nm": {"pure": 42}}, "mean_scattering_rates_of_phonons_at_300_K_per_ns": {"1.5 THz": {"by_the_defects": 36, "by_their_mass_alone": 0.76, "by_their_bonds_alone": 110, "in_the_pure_crystal": 40}, "2 THz": {"by_the_defects": 97, "by_their_mass_alone": 2.3, "by_their_bonds_alone": 29, "in_the_pure_crystal": 60}, "3 THz": {"by_the_defects": 67, "by_their_mass_alone": 12, "by_their_bonds_alone": 70, "in_the_pure_crystal": 120}, "4 THz": {"by_the_defects": 94, "by_their_mass_alone": 38, "by_their_bonds_alone": 81, "in_the_pure_crystal": 180}, "6 THz": {"by_the_defects": 110, "by_their_mass_alone": 51, "by_their_bonds_alone": 110, "in_the_pure_crystal": 320}, "8 THz": {"by_the_defects": 120, "by_their_mass_alone": 19, "by_their_bonds_alone": 120, "in_the_pure_crystal": 670}}}, "lowest_resonance": {"frequency_THz": 1.9}, "the_guest's_neighbours": [{"to": "1 O", "distance_Å": 1.8, "stretching_constant_eV_per_Å2": 10.1}, {"to": "1 O", "distance_Å": 1.85, "stretching_constant_eV_per_Å2": 6.6}, {"to": "1 O", "distance_Å": 1.89, "stretching_constant_eV_per_Å2": 6.8}, {"to": "1 O", "distance_Å": 1.91, "stretching_constant_eV_per_Å2": 3.6}, {"to": "1 O", "stretching_constant_eV_per_Å2": 0.7}, {"to": "1 O", "distance_Å": 2.45, "stretching_constant_eV_per_Å2": -3.3}, {"to": "1 O", "distance_Å": 2.74, "stretching_constant_eV_per_Å2": 0.8}], "Hf's_neighbours_in_the_pure_crystal": [{"to": "1 O", "distance_Å": 2.03, "stretching_constant_eV_per_Å2": 7.2}, {"to": "1 O", "distance_Å": 2.04, "stretching_constant_eV_per_Å2": 6.7}, {"to": "2 O", "distance_Å": 2.13, "stretching_constant_eV_per_Å2": 4.1}, {"to": "1 O", "distance_Å": 2.15, "stretching_constant_eV_per_Å2": 3.5}, {"to": "1 O", "distance_Å": 2.22, "stretching_constant_eV_per_Å2": 0.3}, {"to": "1 O", "distance_Å": 2.22, "stretching_constant_eV_per_Å2": 1.7}], "principal_stiffnesses_against_moving_that_atom_alone_eV_per_Å2": {"Al": [11.3, 19.8, 23.5], "Hf in the pure crystal": [23.0, 24.4, 24.5]}}}, "structure": {"host": {"cell_in_Å": {"r²SCAN": {"a": 5.09, "b": 5.158, "c": 5.266, "β": 99.473}, "HSE06": {"a": 5.091, "b": 5.147, "c": 5.263, "β": 99.523}, "PBEsol": {"a": 5.075, "b": 5.156, "c": 5.243, "β": 99.625}}, "sites_in_r²SCAN": [["Hf", "4e", 0.2237, 0.0417, 0.2922], ["O", "4e", 0.0523, 0.7422, 0.5209], ["O", "4e", 0.4295, 0.1655, 0.6568]], "starting_structure": "a measured one from the Crystallography Open Database"}, "the_guest's_place_in_r²SCAN_as_fractions_of_the_cell": [0.239, 0.965, 0.338], "nearby_atoms_in_r²SCAN_in_Å_from_the_guest_with_x_along_a_and_y_in_the_plane_of_a_and_b": [["Al", 0.0, 0.0, 0.0], ["O", 1.66, -0.67, 0.0], ["O", -1.07, -1.15, 0.96], ["O", 0.11, 1.5, -1.12], ["O", 0.66, 1.02, 1.48], ["O", -0.71, -0.99, -1.57], ["O", -1.73, 1.51, 0.77], ["O", -1.16, 1.55, -1.92], ["Hf", 2.39, -0.03, 1.9], ["Hf", -2.25, -2.18, -0.67], ["O", 1.24, -1.53, 2.63], ["Hf", -2.68, 0.0, 1.91], ["Hf", -0.48, 2.49, 2.31]]}, "notes": {"on all the methods": ["These values are for this defect alone, spread at random, with no clusters or precipitates. The higher concentrations may be far more than the crystal can dissolve.", "A charged defect comes with free carriers or with other defects that balance its charge, and their own scattering is left out, as is any heat that carriers conduct. For a shallow dopant, the free carriers can scatter more than the dopant does.", "The charge's pull on the ions is included only within the supercell. In 16 tests in r²SCAN, carrying it on to 11 Å by Coulomb's law typically raised the added resistivity by about 10% (from −4 to +21%), so it's probably a little low here, unless other charges screen that pull. The rates at the lowest frequencies typically rose by half, and at most nearly threefold, while some others fell. In 56 more tests it moved the lowest resonance by over 10% in about a tenth, and at most by a factor of two.", "Spin–orbit coupling is left out.", "In r²SCAN, the added resistivity at 1e20 per cm³ changes by 0.84% without the finest mesh of wavevectors, by relaxation times, and by 2.1% if the second neighbours' own force constants come from the strain alone.", "One of the pure crystal's shear moduli can be found from its long waves in two ways, which elasticity requires to agree. As speeds of sound, they differ by 9% in r²SCAN, probably from errors in the supercell's most distant force constants. ", "The fit of r²SCAN's third-order constants leaves 9.4% of the cubic forces unexplained, against 3 to 6% in most of our crystals, so the pure crystal's scattering is less sure.", "The pure crystal's own force constants and scattering rates were calculated once beforehand, in 731 core-hours, which the runs below leave out.", "VASP prints its BRMIX warning once in a charged cell's first, rough run, since that starts from neutral atoms' density. That one is harmless."], "on HSE06": ["One distortion of the atoms around the defect is nearly unstable, with 4.9% of its stiffness in the pure crystal. Small errors in the force constants then matter much, so these values are rough."], "on PBEsol": ["One distortion of the atoms around the defect is nearly unstable, with 4.6% of its stiffness in the pure crystal. Small errors in the force constants then matter much, so these values are rough."]}, "run_times": ["r²SCAN relaxation in VASP (72 atoms): 1,105 s on 16 vCPUs (Intel Xeon).", "r²SCAN force constants in VASP, 4 runs (72 atoms): 939 to 2,302 s each on 16 vCPUs (AMD EPYC, Intel Xeon).", "the change in the force constants, and the supercell's stability, 4 runs: 1 to 2 s each on 4 vCPUs (AMD EPYC).", "r²SCAN relaxation in VASP (144 atoms): 1,436 s on 32 vCPUs (AMD EPYC).", "r²SCAN force constants in VASP, 6 runs (144 atoms): 1,158 to 3,848 s each on 32 vCPUs (AMD EPYC, Intel Xeon).", "the T-matrix, and the Boltzmann equation in phono3py, 3 runs: 164 to 218 s each on 16 vCPUs (AMD EPYC).", "the scattering's phase shifts, for any resonances, 3 runs: 60 to 84 s each on 16 vCPUs (AMD EPYC, Intel Xeon).", "HSE06 relaxation in VASP (72 atoms): 1,503 s on 16 vCPUs (Intel Xeon).", "HSE06 force constants in VASP, 11 runs (72 atoms): 1,332 to 3,415 s each on 16 vCPUs (AMD EPYC, Intel Xeon).", "PBEsol relaxation in VASP (72 atoms): 201 s on 16 vCPUs (AMD EPYC).", "PBEsol force constants in VASP (72 atoms): 1,781 s on 16 vCPUs (AMD EPYC)."]}